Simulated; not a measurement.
{"series": "Capture at the levels of Al_Ti in tetragonal SrTiO₃", "what_changes": "the charge", "about": "These values are gathered from the members' own records, and the series may have further members that aren't given here. A pair of members is compared in the methods that have both. The methods disagree on it if two put it in opposite orders, each by more than any stated margin, and it's otherwise too close to tell if one is within that margin. Signs are counted likewise. A percentage is null where the mean size is within the margin. Agreement between methods doesn't show that they're right.", "quantities": [{"quantity": "the level above the valence band, in eV", "methods_and_checks": ["DFT, in supercells of 120 to 224 sites, with the screened hybrid HSE06, r²SCAN with 1/ε∞ of exact exchange (DD-r²SCAN), the middle-range hybrid HISS and plain r²SCAN. Each has its own band edges and its own curves, along the line between the two charges' minima. A small v is a vacancy. HSE06's levels passed their lab check, missing 55 measured ones, mostly in Si, Ge and GaN, by 0.13 eV on average (10% of the gap), while HISS's and r²SCAN's failed it. HSE06's differences within a host missed by 0.14 eV, nearly their own mean size, its only three in oxides were about 0.4 eV too shallow, and no gate oxide or silicon nitride was checked."], "members": [{"member": "(+1/0)", "note": "0 is never the stable charge. Its own record has further notes."}, {"member": "(0/-1)", "note": "0 is never the stable charge. Its own record has further notes.", "HSE06": 0.31, "DD-r²SCAN": 0.55, "HISS": 0.75}]}, {"quantity": "the mean of the two charges' relaxation energies, in eV", "methods_and_checks": ["DFT, in supercells of 120 to 224 sites, with the screened hybrid HSE06, r²SCAN with 1/ε∞ of exact exchange (DD-r²SCAN), the middle-range hybrid HISS and plain r²SCAN. Each has its own band edges and its own curves, along the line between the two charges' minima. A small v is a vacancy. These missed their lab check: 20 in HSE06, mostly in GaN, were too large by 0.17 eV on average (53% of their mean), as an offset and not a factor, though changes within a host were good to 28%."], "members": [{"member": "(+1/0)", "note": "0 is never the stable charge. Its own record has further notes. HSE06's, DD-r²SCAN's and HISS's rest on an extended curve."}, {"member": "(0/-1)", "note": "0 is never the stable charge. Its own record has further notes. HSE06's, DD-r²SCAN's and HISS's rest on an extended curve.", "HSE06": 1.06, "HISS": 1.35}]}, {"quantity": "the classical barrier to capturing an electron, in eV, where the level is in the gap and the curves give one under 2.5", "methods_and_checks": ["DFT, in supercells of 120 to 224 sites, with the screened hybrid HSE06, r²SCAN with 1/ε∞ of exact exchange (DD-r²SCAN), the middle-range hybrid HISS and plain r²SCAN. Each has its own band edges and its own curves, along the line between the two charges' minima. A small v is a vacancy. These missed their lab check: half of 16 in HSE06 were 0.12 to 2.3 eV where the measured activation energy is under 0.09, so a high one doesn't show that the real capture is slow."], "members": [{"member": "(+1/0)", "note": "0 is never the stable charge. Its own record has further notes. HSE06's, DD-r²SCAN's and HISS's rest on an extended curve."}, {"member": "(0/-1)", "note": "0 is never the stable charge. Its own record has further notes."}]}, {"quantity": "the classical barrier to capturing a hole, in eV, where the level is in the gap and the curves give one under 2.5", "methods_and_checks": ["DFT, in supercells of 120 to 224 sites, with the screened hybrid HSE06, r²SCAN with 1/ε∞ of exact exchange (DD-r²SCAN), the middle-range hybrid HISS and plain r²SCAN. Each has its own band edges and its own curves, along the line between the two charges' minima. A small v is a vacancy. These missed their lab check: half of 16 in HSE06 were 0.12 to 2.3 eV where the measured activation energy is under 0.09, so a high one doesn't show that the real capture is slow."], "members": [{"member": "(+1/0)", "note": "0 is never the stable charge. Its own record has further notes. HSE06's, DD-r²SCAN's and HISS's rest on an extended curve."}, {"member": "(0/-1)", "note": "0 is never the stable charge. Its own record has further notes. HSE06's, DD-r²SCAN's and HISS's rest on an extended curve."}]}]}